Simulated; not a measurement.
{"fragment": "Al(CH3)3", "formula": "AlC3H9", "covered_by": "F*, 16 in the cell, or 14.9 a nm²", "face": "RuAl(100)", "about": "Part of a network of reactions for the thermal atomic layer deposition of RuAl on itself. The slab was cut from the crystal at rev-vdW-DF2's lattice (a = 2.993 Å), and is 8.8 Å thick, with its lowest 57% of atoms held and Al outermost. In rev-vdW-DF2 it had the lowest surface energy of 8 endings of 5 low-index faces that aren't polar, each in its smallest cell, at chemical potentials midway between those of the film's equilibria with its two neighbouring solids. In rev-vdW-DF2's tests of this slab with Cl, CO and an adatom, a finer k-mesh than the energies' moved an energy of adsorption by up to 0.02 eV (0.9%), a wider cell (where the site was the same) by 0.02 eV (0.9%), and more held layers by 0.02 eV (1.2%), where the percentages are of those energies' mean size.", "method": "Plane-wave PAW DFT in our DFT code. rev-vdW-DF2 made the structures and vibrations, from starts that learned potentials proposed, and r²SCAN+rVV10, optB88-vdW and RPBE are single points on those structures. optB88-vdW is close kin to rev-vdW-DF2, so their agreement shows little. RPBE has no dispersion, so it binds large fragments too weakly, to the slab and to each other. A star marks what is adsorbed. Energies are electronic, with no zero-point energy unless they say so. PET-MAD ran with D3 dispersion. The slab is Al48Ru36, with its lowest 48 atoms held, in a cell of 1.07 nm² by 27.5 Å, with a dipole correction. Its k-mesh is 2×2 shifted for structures and 3×3 for energies, which are extrapolated from a Gaussian smearing of 0.2 eV. Each energy had a search for lower electronic states. rev-vdW-DF2's also tested for a magnet, and the other methods have spin only where it found one. In a bond or a structure the slab's atoms are marked (s) and the layer's (l), and z is from the slab's highest atom under the layer alone. Atoms count as bonded within 1.22 times the sum of their covalent radii plus 0.1 Å, and hollows of different stacking aren't told apart. Wavenumbers are with the slab held still, so by the reduced mass the stretch of a bond to one of its atoms is too low, by up to about half where that atom is much the lighter. The layer is held still too, so the stretch of a heavy atom's bond to one of its light atoms can be several times too low. The layer's copies are spectators, and whatever the equation names is added to them. Every structure has that same count, which stay whole on the slab but are arranged anew, and its energy is taken against the layer alone, as its own search arranged it, which needn't be the lowest way. What is added can squeeze the spectators into the rest of a small cell, which can cost more than on a wide face at this coverage. Only a metal atom that is added, bare or in a complex, may bond to spectators, and not if one of its ligands is their like. Any other bond to one counts as another species, and so as another step. Whether such a layer would form, or last at a process's temperature, isn't tested here.", "the_layer_alone_in_rev-vdW-DF2": {"copies_by_their_bonds": {"F to 2 Al": 15, "F to 1 Al": 1}, "it_rebuilds_the_face": "It moves atoms of the slab by up to about 1.0 Å."}, "known_errors": ["Against 9 binding energies of H, O and small molecules on Ru, Rh and Ir, derived from measurements, the mean absolute error was 0.33 eV (29% of the mean size) in rev-vdW-DF2, 0.49 (43%) in r²SCAN+rVV10, 0.33 (29%) in optB88-vdW and 0.29 (25%) in RPBE. In rev-vdW-DF2, all of them were too strong. RPBE's error is mostly that of NH₃ and two alkanes, which it binds too weakly or not at all. In rev-vdW-DF2, 7 differences between them of over 0.2 eV (0.61 on average) were 25% off, and 100% had the right sign. So rev-vdW-DF2 missed our pass mark (0.2 eV and 25%, with differences under 50% off and 85% right in sign). Trends between faces are barely tested. No measured case had a halogen, a precursor or a large ligand, or was on Mo or a compound.", "In all 26 whole reactions that were checked against tabulated enthalpies (of metal halides, carbonyls and RuO₄), all four methods put the way from the gaseous precursor to the film too far uphill, by a mean 1.6 to 1.9 eV a molecule (47% to 57% of the mean size). Their spread doesn't show this error, and how it's shared among the steps is unknown.", "That check is of clean faces. Among spectators only two values were checked, water's binding among O on Ru and CO's barrier to burning among O on Rh (with 0.44 of a layer, against the measured 0.5), and the mean absolute error was 0.18 eV (20% of the mean size) in rev-vdW-DF2, 0.33 (37%) in r²SCAN+rVV10, 0.18 (21%) in optB88-vdW and 0.27 (30%) in RPBE. These are too few for a pass.", "A lower arrangement may exist. A fragment that is no step's reactant has seldom had such a start.", "Of 161 random states and tops on covered faces, a search twice as long from another seed found one lower by over 0.1 eV for 29 (18%), by 1.12 eV at most, and only a higher one for 25. It found one for 1 of the 2 that had none.", "In 14 random cases with no spin in the narrower cells, VASP's r²SCAN+rVV10 gave the saddles' heights over their two ends within 0.008 eV of this program's on average (1.0% of their mean size), and 0.04 eV at worst."], "search": "The learned potential PET-MAD relaxed 112 starts, and then 96 changes to the lowest. The starts brought the free molecule down onto the layer or into a hole in it, or took its poses from the clean face, so a lower form may lie behind a barrier. Another learned potential relaxed the lowest again. DFT relaxed 5 of the proposed structures.", "reaction": "Al(CH3)3(g) → Al(CH3)3*", "its_energy_eV": {"covered": {"rev-vdW-DF2": -0.78, "r²SCAN+rVV10": -0.85, "optB88-vdW": -0.95, "RPBE": -0.02, "range": "0.93 eV, 143% of their mean size (0.17 eV without RPBE)", "signs": "too near zero to tell"}, "clean": {"rev-vdW-DF2": -1.49, "r²SCAN+rVV10": -1.71, "optB88-vdW": -1.47, "RPBE": -0.55}}, "rise_from_the_clean_face_eV": {"rev-vdW-DF2": 0.71, "r²SCAN+rVV10": 0.86, "optB88-vdW": 0.52, "RPBE": 0.53, "range": "0.34 eV, 52% of their mean size (0.34 eV without RPBE)", "signs": "agree"}, "in_rev-vdW-DF2": {"bonded": "it lies clear of the slab; Al to a spectator's F", "bonded_on_the_clean_face": "Al to 4 Al and 1 Ru; C to 1 Al (×2)", "bonds_to_the_slab_Å": "none, and the nearest contact is 3.68 Å", "own_bonds_Å": {"Al1–C2": 1.99, "Al1–C6": 1.99, "Al1–C10": 1.99}, "bader_charge_e": 0.34, "bader_charges_e": {"Al1": 2.32, "C2": -0.66, "C6": -0.66, "C10": -0.65}, "work_function_eV": {"the_layer_alone": 6.12, "with_it": 6.08}, "wavenumbers_cm-1": "30 54 59 125 126 146 150 153 157 166 170 212 477 482 502 546 559 559 605 608 662 1032 1035 1118 1386 1388 1389 1392 1393 1400 2929 2931 2933 3008 3009 3011 3028 3030 3031", "to_the_nearest_spectators_Å": ["Al1–F(l) 1.98", "H13–F(l) 2.54", "H7–F(l) 2.57"], "structure_Å": "Al1 0.00 0.00 2.96; C2 -1.72 -0.91 3.35; H3 -1.75 -1.94 2.97; H4 -1.83 -0.94 4.45; H5 -2.58 -0.35 2.94; C6 0.07 1.95 3.36; H7 -0.81 2.48 2.96; H8 0.99 2.42 2.98; H9 0.06 2.05 4.46; C10 1.62 -0.99 3.56; H11 2.55 -0.49 3.26; H12 1.58 -1.02 4.66; H13 1.63 -2.03 3.19; F(l) 0.07 -0.04 0.98; F(l) 1.58 -2.62 0.73; F(l) -1.75 2.63 0.57"}, "notes": ["Al(CH3)3* is bound differently on the clean face (Al to 4 Al and 1 Ru; C to 1 Al (×2)), so the two faces' values are of unlike states."], "notes_on_the_results": {"doubts": ["Al(CH3)3*, with the layer, moves an atom of the slab by about 0.95 Å, so it doesn't simply lie on the face as that was cut."]}, "run_times": ["a search for a fragment's layers with the learned potential PET-MAD (109 atoms): 2,915 s on 16 vCPUs (AMD EPYC).", "anneals by molecular dynamics, and relaxations with a learned potential, and not DFT (100 atoms): 97 s on one shared H100.", "relaxations with a learned potential, and not DFT, 2 runs (100 to 113 atoms): 1 to 2 s each on one shared H100.", "rev-vdW-DF2 relaxation of a slab in our DFT code, 9 runs (100 to 113 atoms): 59 to 498 s each on 16 vCPUs (AMD EPYC, Intel Xeon).", "rev-vdW-DF2 single point on a slab in our DFT code, with a search for lower electronic states, 4 runs (100 to 113 atoms): 54 to 2,323 s each on 16 vCPUs (AMD EPYC, Intel Xeon).", "a search for a fragment's poses with the learned potential PET-MAD (97 atoms): 335 s on 16 vCPUs (AMD EPYC).", "a search for a fragment's poses among spectators with the learned potential PET-MAD (113 atoms): 1,188 s on 16 vCPUs (AMD EPYC).", "r²SCAN+rVV10 single point on a slab in our DFT code, with a search for lower electronic states, 2 runs (100 to 113 atoms): 169 to 218 s each on 16 vCPUs (AMD EPYC, Intel Xeon).", "optB88-vdW single point on a slab in our DFT code, with a search for lower electronic states, 2 runs (100 to 113 atoms): 62 to 104 s each on 16 vCPUs (Intel Xeon).", "RPBE single point on a slab in our DFT code, with a search for lower electronic states, 2 runs (100 to 113 atoms): 78 to 104 s each on 16 vCPUs (Intel Xeon).", "rev-vdW-DF2 force constants of an adsorbate by finite differences in our DFT code, 3 runs (113 atoms): 371 to 825 s each on 16 vCPUs (AMD EPYC, Intel Xeon)."]}